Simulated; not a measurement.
{"formula": "C24H20BNa", "space_group": "I-42m", "property": "spin–orbit splittings at the band edges", "method": {"name": "r²SCAN with spin–orbit coupling", "program": "dft", "known_error": "In our tests on 11 semiconductors with no atom heavier than tellurium, r²SCAN's split-off energies were typically 5% under the measured ones (in Carrier and Wei, arXiv:cond-mat/0403409), while its gaps are usually too narrow, and its spin splittings have had only one test against measurement (Sakano et al., arXiv:1205.3005)."}, "notes": ["The bands, and so the gap, were made self-consistent with spin–orbit coupling, with no atom moved.", "Coordinates of k are in the reciprocal axes of the conventional cell.", "The remaining notes are on the crystal's structure and ground state.", "The gap in r²SCAN+rVV10 is typically 20 to 30% too narrow, by our tests."], "structure": {"cell": {"a": 11.332, "c": 7.126}, "sites": [["Na", "2a", 0, 0, 0], ["B", "2b", 0, 0, 0.5], ["C", "8i", 0.0804, 0.0804, 0.3584], ["C", "8i", 0.2149, 0.2149, 0.0976], ["C", "16j", 0.0402, 0.1891, 0.2876], ["C", "16j", 0.1063, 0.2557, 0.1613], ["H", "8i", 0.2337, 0.2337, 0.499], ["H", "16j", 0.0445, 0.2231, 0.6661], ["H", "16j", 0.0732, 0.3401, 0.1123]], "relaxed_in": "r²SCAN+rVV10", "starting_structure": "a measured one from the Crystallography Open Database"}, "values": {"r²SCAN_gap_without_the_coupling_eV": 4.01, "r²SCAN_gap_with_the_coupling_eV": 4.01, "valence_top_at": "zone-boundary point k = (0.5, 0.5, 0)", "conduction_bottom_at": "near k = (0, 0, 0.33)", "valence_spin_splitting_meV": 0, "valence_spin_splitting_coefficient_α_eV_Å": "under 0.05", "conduction_spin_splitting_meV": 0}, "ground_state": {"method": "r²SCAN+rVV10", "program": "dft", "energy_above_hull_meV_per_atom": 142, "magnetic_order": "none"}, "notes_on_the_results": {"notes": ["Without the coupling, neither edge is a threefold level that lies clear of the other bands, so no split-off energy is given.", "Spins at the valence edge: the band's two branches lie within 1 meV of each other. Near the zone-boundary point k = (0.5, 0.5, 0) they have no splitting that is linear in k, or one with a coefficient under 0.05 eV Å.", "Spins at the conduction edge: the band's two branches lie within 1 meV of each other. The edge is a valley away from the k-points at which time reversal makes them meet, so it has no linear coefficient.", "The remaining notes are on the crystal's structure and ground state.", "Its volume ends 7% smaller than in the measured structure from which it began. The calculation leaves out thermal and zero-point expansion."]}, "run_times": {"this_property": ["r²SCAN single point (46 atoms, 24 k-points): 17 s on 4 vCPUs (AMD EPYC).", "r²SCAN single point (46 atoms, 96 k-points): 10 s on 16 vCPUs (AMD EPYC).", "r²SCAN single point with band energies, 2 runs (46 atoms, 24 k-points): 12 s (bands at 24 k-points) and 16 s (bands at 32 k-points) on 16 vCPUs (AMD EPYC).", "r²SCAN+SOC single point with band energies (46 atoms, 24 k-points, with a search for the band edges over many further k-points): 74 s on 16 vCPUs (AMD EPYC).", "Together these used 31 vCPU-minutes."]}}